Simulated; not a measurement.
{"formula": "Ca2Ni3IrGe4", "space_group": "P-4m2", "property": "optical response and colour of a metal", "method": {"name": "r²SCAN", "program": "dft", "known_error": "In our tests on 21 metals, its reflectance near 633 nm missed the measured one by 4 percentage points in the median, but by 19 to 28 in copper, TiN and AuAl₂, and in an earlier test by 38 in VN."}, "notes": ["The spectrum is that of independent particles, without local fields or spin–orbit coupling. The free electrons' damping isn't calculated, but taken as 0.1 eV. The transitions between bands are smeared by 0.1 eV, and their lifetimes, which would smooth peaks and dips, are left out.", "A reflectance is a flat surface's at normal incidence, and the colour is that of its mirror reflection in daylight. They and ε are means over polarisations. The film is free-standing and has that mean ε, and the sunlight is AM1.5G. The sphere is far smaller than the wavelength, and a value for a range is a mean over photon energy.", "The lowest plasmon is taken as the first energy at which ε₁ rises through zero with an ε₂ under 2, or under 5 if that zero is sharp. The strongest peak of energy loss can lie far higher. Over 8 eV ε₁ often grazes zero, so the plasmon can be many eV wide, and another zero could have counted. Its energy hasn't been tested against measurement."], "structure": {"cell": {"a": 4.029, "c": 10.087}, "sites": [["Ca", "2g", 0, 0.5, 0.2574], ["Ni", "1a", 0, 0, 0], ["Ni", "2g", 0, 0.5, 0.6268], ["Ir", "1b", 0.5, 0.5, 0], ["Ge", "1c", 0.5, 0.5, 0.5], ["Ge", "1d", 0, 0, 0.5], ["Ge", "2g", 0, 0.5, 0.8621]], "relaxed_in": "r²SCAN", "starting_structure": "a calculated one from the Alexandria database"}, "values": {"unscreened_plasma_energy_of_free_electrons_eV": 4.32, "least_unscreened_plasma_energy_over_polarisations_eV": 2.57, "polarisation_of_plasmon_and_onset": "across c", "lowest_plasmon_eV": 16.12, "interband_onset_eV": null, "reflectance_percent": {"450 nm": 46, "550 nm": 57, "633 nm": 60, "650 nm": 61}, "permittivity_at_633_nm": {"ε1": -7.0, "ε2": 14}, "interband_ε2": {"0.5 eV": 54, "0.75 eV": 50, "1 eV": 44, "1.25 eV": 33, "1.5 eV": 24, "2 eV": 14, "3 eV": 8.0, "5 eV": 7.3}, "plasmonic_quality_−ε1/ε2_at_633_nm": 0.49, "colour_CIELAB": {"L*": 79, "a*": 1, "b*": 11, "C*": 11}, "sunlight_absorbed_by_an_opaque_piece_percent": 38, "daylight_through_a_10_nm_film_percent": 35, "width_of_hyperbolic_range_eV": 0.0, "absorption_of_a_small_sphere_in_water_um2_per_um3": {"400 to 700 nm": 25, "700 to 1350 nm": 4.8}, "mean_interband_ε2_from_800_to_2500_nm": 41}, "ground_state": {"method": "r²SCAN", "program": "dft", "energy_above_hull_meV_per_atom": 13, "magnetic_order": "none"}, "notes_on_the_results": {"notes": ["The free electrons' plasma energy is 4.32 eV (5.0 across c and 2.6 along c). The plasmon is given for light polarised across c, where the crystal conducts best. That polarisation's ε₁ first rises through zero at 3.23 eV, but with an ε₂ of 8.0 that is too damped to count as a plasmon. The lowest zero that is sharp, or has little loss, is the plasmon at 16.12 eV.", "Up to 8 eV, the mean ε₂ of the transitions between bands has a local peak of 7.0 at 7.1 eV. For light polarised across c, the ε₂ of the transitions between bands is already over 1 at 0.3 eV, the lowest energy that is looked at, so no onset is given. A clear window, in which it stays under 1 just above the plasmon, is looked for only where the plasmon lies under 5 eV.", "At 633 nm, depending on the polarisation, it reflects 61% across c and 58% along c, a contrast of 2 points by the unrounded values.", "Between 0.5 and 5 eV, a small sphere of it in water absorbs with its most prominent peak at 3.12 eV, where its cross-section for each volume is 38 μm² per μm³ and ε is 0.26 + 5.7i for the polarisation that absorbs most. By 5 eV that cross-section has risen further, to 57. The sphere's plasmon needs ε₁ near −3.5 and a small ε₂.", "From 6.18 eV to 7.08 eV, ε₁ is negative for one polarisation and positive for another, and that is the widest of several such stretches. But to count as hyperbolic it has to be larger in size than ε₂ in both, and no such range is 0.05 eV wide. Within that stretch it comes nearest at 6.49 eV, where ε is −0.39 + 6.0i across c and 0.37 + 5.5i along c."]}, "run_times": {"this_property": ["r²SCAN single point with independent-particle optics (10 atoms, 384 k-points, 192-point k-mesh for the optics, 157 bands, k·p interpolation between the k-points): 2.1 min on 4 vCPUs (Intel Xeon)."]}}